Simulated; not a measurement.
{"conductor": "RuAl (CsCl type)", "space_group": "Pm-3m (221)", "shape": "a free-standing (111) film with both faces ending in Al", "atoms_in_the_bare_cut's_repeat": "Al7Ru6", "cover_on_the_upper_face": "Cl", "nominal_thickness_nm_at_r²SCAN's_lattice": 1.12, "series": ["The (111) films of RuAl (CsCl type) with both faces ending in Al, with Cl on the upper face", "Covers on the 1.12 nm (111) film of RuAl (CsCl type) with both faces ending in Al"], "about": "The ballistic conductance counts the channels that are open along the current, with the atoms at rest. It's the most that this perfect periodic structure could pass, with ideal contacts, and isn't a resistivity: a real line conducts far less once it's longer than a mean free path, and roughness can scatter its surface's states most.", "method": "Plane-wave PAW DFT in VASP, in r²SCAN, PBEsol and RPBE, at 450 eV, with the datasets Al, Cl and Ru_pv, about 13 Å of vacuum and no dipole correction. The structure is r²SCAN's, and in PBEsol and RPBE it's scaled evenly to that method's own bulk volume, without being relaxed again. The self-consistent run, which gives the work function, has a Gaussian smearing of 0.06 eV, and k-points that span 60 Å or more. In its fixed potential we took the bands and their slopes at 931 k-points in r²SCAN, on a mesh that is 2 times as fine near the Fermi level. Our own script then continued each level linearly across its cell of that mesh, found the chemical potential at 300 K, and averaged the number of open channels over the electrons' energies. The bulk's values are calculated likewise, along the same direction. The nominal thickness is that of a layer that holds the conductor's atoms at the bulk's mean volume for an atom. The adsorption energy is over the bare film and half of a molecule of Cl2, at 0 K and with no zero-point energy, so a negative one binds. 1 fΩ m² is 10⁻¹⁵ Ω m², and one quantum is 77.5 µS.", "structure_found_by": "It's a flat cut through the crystal. It keeps r²SCAN's bulk lattice along its plane, in the shortest repeat. PBEsol relaxed all its atoms, both as cut and from a shaken start with no symmetry. The shaken one ended no lower, to within 6 meV, so r²SCAN then relaxed the other. Longer repeats and other packings weren't searched, so it needn't be the lowest form, and a real film might reconstruct or break up. One Cl atom in each repeat was then set on the upper face at 6 places in turn, and the whole film was shaken and relaxed in PBEsol. Those ended up to 0.52 eV apart, and r²SCAN relaxed the lowest, in any symmetry that it nearly had and that cost it no energy. Other coverages, other orders and starts beneath the face weren't tried. The cover has one atom in each repeat of the bare film, or 6.5 per nm². It's perfectly ordered, so it changes the bands but scatters nothing. Its atoms lie 4.2 Å apart, in rows that are 3.7 Å apart and run at 0° to [10-1] and 90° to [1-21]. r²SCAN's relaxation has 0.1 eV of smearing, and k-points that span 40 Å or more. With those it also tried a start with parallel moments and one with mixed signs. No moment of 0.1 μB stayed that lowers the cell by 3 meV, so the final runs start with no spin.", "tests": "Our sums gave free electrons' exact conductance within 1% in one, two and three dimensions, but they can miscount at a node or a small gap, usually upwards, unless the mesh there is very fine. Several metals' bulk conductances are within about 1% of those that a second code, our DFT code, gave by another method, and CoSi's and CuAl2's within 3%. A finer mesh moved most tested bulks' by at most about 1%. In seven films, of Cu, Ru, Mo, NiAl, MoP, CoSi and NbAs, a cutoff of 600 eV, 5 Å more vacuum, denser k-points or a finer mesh for the bands moved r²SCAN's conductance by at most 1.1%, its excess energy by 0.4% and its work function by 0.03 eV (0.7%). ", "lab_check": "The conductance hasn't been checked against measurements. The work functions missed our check, on 24 clean faces of ten elements, in films of 1.5 nm or more, against Derry, Kern and Worth's recommended values (as arXiv:1902.07811 quotes them). On average r²SCAN's were 0.28 eV (5.9%) off, PBEsol's 0.20 eV (4.2%) and RPBE's 0.41 eV (8.7%), mostly too low, where our mark was 5%. Their changes between faces were 38 to 43% off, against a mark of 35%, though about 89% had the right sign.", "results": {"r²SCAN": {"ballistic_conductance_along": {"[10-1]": {"in_quanta_of_2e2_over_h_per_nm_of_width": 11.0, "per_area_of_the_cross_section_per_fOhm_m2": 0.76, "the_bulk's_per_fOhm_m2": 1.36, "over_the_bulk's": 0.559, "over_the_bare_film's": 1.06, "quanta_with_the_chemical_potential_shifted_by_eV": {"-0.2": 12.2, "-0.1": 11.7, "+0.1": 9.68, "+0.2": 8.9}, "conductivity_over_the_bulk's_if_all_states_had_one_lifetime": 0.28}, "[1-21]": {"in_quanta_of_2e2_over_h_per_nm_of_width": 11.6, "per_area_of_the_cross_section_per_fOhm_m2": 0.804, "the_bulk's_per_fOhm_m2": 1.37, "over_the_bulk's": 0.588, "over_the_bare_film's": 1.15, "quanta_with_the_chemical_potential_shifted_by_eV": {"-0.2": 12.2, "-0.1": 11.9, "+0.1": 10.4, "+0.2": 9.55}, "conductivity_over_the_bulk's_if_all_states_had_one_lifetime": 0.311}}, "density_of_states_at_the_chemical_potential_per_eV_and_atom_of_the_conductor": 0.929, "the_bulk's_density_of_states": 0.773, "mean_of_the_two_faces'_work_functions_eV": 4.81, "adsorption_energy_eV_per_atom": -2.62}, "PBEsol": {"lengths_scaled_by": 0.9978, "ballistic_conductance_along": {"[10-1]": {"in_quanta_of_2e2_over_h_per_nm_of_width": 11.0, "per_area_of_the_cross_section_per_fOhm_m2": 0.76, "the_bulk's_per_fOhm_m2": 1.37, "over_the_bulk's": 0.555, "over_the_bare_film's": 1.05, "quanta_with_the_chemical_potential_shifted_by_eV": {"-0.2": 12.4, "-0.1": 11.7, "+0.1": 9.86, "+0.2": 8.86}, "conductivity_over_the_bulk's_if_all_states_had_one_lifetime": 0.279}, "[1-21]": {"in_quanta_of_2e2_over_h_per_nm_of_width": 11.7, "per_area_of_the_cross_section_per_fOhm_m2": 0.809, "the_bulk's_per_fOhm_m2": 1.37, "over_the_bulk's": 0.589, "over_the_bare_film's": 1.14, "quanta_with_the_chemical_potential_shifted_by_eV": {"-0.2": 12.3, "-0.1": 11.9, "+0.1": 10.6, "+0.2": 9.6}, "conductivity_over_the_bulk's_if_all_states_had_one_lifetime": 0.31}}, "density_of_states_at_the_chemical_potential_per_eV_and_atom_of_the_conductor": 0.954, "the_bulk's_density_of_states": 0.794, "mean_of_the_two_faces'_work_functions_eV": 4.77, "adsorption_energy_eV_per_atom": -2.49}, "RPBE": {"lengths_scaled_by": 1.0125, "ballistic_conductance_along": {"[10-1]": {"in_quanta_of_2e2_over_h_per_nm_of_width": 10.8, "per_area_of_the_cross_section_per_fOhm_m2": 0.74, "the_bulk's_per_fOhm_m2": 1.33, "over_the_bulk's": 0.557, "over_the_bare_film's": 1.05, "quanta_with_the_chemical_potential_shifted_by_eV": {"-0.2": 12.3, "-0.1": 11.7, "+0.1": 9.55, "+0.2": 8.74}, "conductivity_over_the_bulk's_if_all_states_had_one_lifetime": 0.281}, "[1-21]": {"in_quanta_of_2e2_over_h_per_nm_of_width": 11.4, "per_area_of_the_cross_section_per_fOhm_m2": 0.782, "the_bulk's_per_fOhm_m2": 1.33, "over_the_bulk's": 0.587, "over_the_bare_film's": 1.14, "quanta_with_the_chemical_potential_shifted_by_eV": {"-0.2": 12.2, "-0.1": 11.8, "+0.1": 10.1, "+0.2": 9.39}, "conductivity_over_the_bulk's_if_all_states_had_one_lifetime": 0.313}}, "density_of_states_at_the_chemical_potential_per_eV_and_atom_of_the_conductor": 1.02, "the_bulk's_density_of_states": 0.855, "mean_of_the_two_faces'_work_functions_eV": 4.68, "adsorption_energy_eV_per_atom": -2.17}}, "agreement_on_the_conductance_per_area": {"[10-1]": {"range_across_methods_as_percent_of_their_mean": 3, "it_is": "below the bulk's in every method"}, "[1-21]": {"range_across_methods_as_percent_of_their_mean": 3, "it_is": "below the bulk's in every method"}}, "inside_the_film": {"about": "In r²SCAN. The shares of the conductance along [10-1] weigh each state by its projections on the atoms' spheres, which favour d orbitals.", "layers": 13, "spacings_of_the_top_layers_in_the_bulk_and_here_A": [[0.861, 0.676], [0.861, 0.972], [0.861, 0.82]], "the_cover": {"atoms_per_nm2": 6.5, "height_over_the_conductor's_highest_atom_A": 1.66, "bonds_within_1.25_times_its_shortest_A": {"Al": [2.24], "Ru": [2.53]}, "percent_of_the_conductance": 1.2}, "percent_of_the_conductance_by_layer_from_the_top": [["Al", 1.2], ["Ru", 18.0], ["Al", 0.8], ["Ru", 14.1], ["Al", 0.3], ["Ru", 14.6], ["Al", 0.3], ["Ru", 16.0], ["Al", 0.4], ["Ru", 14.5], ["Al", 0.6], ["Ru", 16.2], ["Al", 1.7]]}, "structure_in_r²SCAN": {"repeat_A": [[4.2186, 0.0, 0.0], [2.1093, 3.6534, 0.0]], "currents'_directions": {"[10-1]": [1.0, 0.0, 0.0], "[1-21]": [0.0, -1.0, 0.0]}, "atoms_A": [["Al", -0.052, -0.028, 7.626], ["Ru", 2.055, 1.189, 8.286], ["Al", 4.164, 2.406, 9.203], ["Ru", -0.057, -0.031, 10.073], ["Al", 2.054, 1.188, 10.902], ["Ru", 4.162, 2.405, 11.754], ["Al", -0.059, -0.032, 12.648], ["Ru", 2.051, 1.186, 13.492], ["Al", 4.158, 2.403, 14.353], ["Ru", -0.055, -0.03, 15.221], ["Al", 2.057, 1.19, 16.04], ["Ru", 4.123, 2.382, 17.013], ["Al", -0.057, -0.031, 17.689], ["Cl", 4.968, 2.87, 19.345]]}, "run_times": ["r²SCAN relaxation of a bulk crystal, in VASP, 3 runs (1 to 2 atoms): 12 to 28 s each on 16 vCPUs (AMD EPYC).", "r²SCAN bands of a bulk crystal, in VASP (2 atoms): 431 s on 16 vCPUs (Intel Xeon).", "PBEsol relaxation of a bulk crystal, in VASP, 4 runs (1 to 2 atoms): 6 to 12 s each on 16 vCPUs (AMD EPYC, Intel Xeon).", "PBEsol bands of a bulk crystal, in VASP (2 atoms): 132 s on 16 vCPUs (Intel Xeon).", "RPBE relaxation of a bulk crystal, in VASP, 4 runs (1 to 2 atoms): 6 to 16 s each on 16 vCPUs (AMD EPYC).", "RPBE bands of a bulk crystal, in VASP (2 atoms): 176 s on 16 vCPUs (Intel Xeon).", "PBEsol relaxation of a film, in VASP, 9 runs (13 to 14 atoms): 125 to 2,655 s each on 16 vCPUs (AMD EPYC, Intel Xeon).", "r²SCAN relaxation of a film, in VASP, 2 runs (13 to 14 atoms): 312 to 892 s each on 16 vCPUs (AMD EPYC).", "r²SCAN single point of a film, in VASP, 5 runs (13 to 14 atoms): 347 to 1,107 s each on 16 vCPUs (AMD EPYC, Intel Xeon).", "r²SCAN bands of a film, in VASP, 2 runs (13 to 14 atoms): 5,372 to 8,307 s each on 16 vCPUs (AMD EPYC, Intel Xeon).", "r²SCAN single point of a bulk crystal, in VASP, 2 runs (1 to 2 atoms): 20 to 91 s each on 16 vCPUs (AMD EPYC).", "PBEsol bands of a film, in VASP, 2 runs (13 to 14 atoms): 1,434 to 3,082 s each on 16 vCPUs (AMD EPYC, Intel Xeon).", "PBEsol single point of a bulk crystal, in VASP, 2 runs (1 to 2 atoms): 5 to 25 s each on 16 vCPUs (AMD EPYC, Intel Xeon).", "RPBE bands of a film, in VASP, 2 runs (13 to 14 atoms): 1,732 to 3,623 s each on 16 vCPUs (AMD EPYC, Intel Xeon).", "RPBE single point of a bulk crystal, in VASP, 2 runs (1 to 2 atoms): 37 to 47 s each on 16 vCPUs (AMD EPYC).", "r²SCAN relaxation of a molecule, in VASP, 2 runs (2 atoms): 20 to 36 s each on 16 vCPUs (Intel Xeon).", "r²SCAN single point of a molecule, in VASP (2 atoms): 18 s on 16 vCPUs (AMD EPYC).", "PBEsol single point of a film, in VASP (13 atoms): 122 s on 16 vCPUs (Intel Xeon).", "PBEsol relaxation of a molecule, in VASP, 2 runs (2 atoms): 10 to 11 s each on 16 vCPUs (Intel Xeon).", "PBEsol single point of a molecule, in VASP (2 atoms): 6 s on 16 vCPUs (Intel Xeon).", "RPBE single point of a film, in VASP (13 atoms): 140 s on 16 vCPUs (AMD EPYC).", "RPBE relaxation of a molecule, in VASP, 2 runs (2 atoms): 8 to 14 s each on 16 vCPUs (AMD EPYC).", "RPBE single point of a molecule, in VASP (2 atoms): 9 s on 16 vCPUs (AMD EPYC)."]}